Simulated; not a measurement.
{"formula": "ScPdAl3", "space_group": "Pnma", "property": "Bader charges", "method": {"name": "r²SCAN, with Bader's analysis of the density", "program": "our DFT code", "known_error": "In our tests on over 100 crystals, our DFT code's and VASP's mean charges of an element differed by 0.01 e in the median, and by about 0.3 e at most, in perchlorates, where our DFT code's match a calculation with all the electrons."}, "notes": ["Sites are numbered by element in the order of the structure's list, and are given only where an element's atoms differ by 0.05 e or more.", "A Bader charge is not an oxidation state: in a salt it's usually smaller, and in an alloy it also counts how the atoms share the space.", "Our own script averages the atoms' charges, and gives any maximum of the density on a bond between two like atoms of a non-metal or metalloid to those atoms.", "Electrons between the atoms, as in an electride, count as an atom's unless the density has a maximum there."], "structure": {"cell": {"a": 8.188, "b": 4.031, "c": 10.657}, "sites": [["Sc", "4c", 0.1843, 0.25, 0.0084], ["Pd", "4c", 0.1129, 0.25, 0.36], ["Al", "4c", 0.0648, 0.25, 0.5903], ["Al", "4c", 0.3575, 0.25, 0.7108], ["Al", "4c", 0.3985, 0.25, 0.2995]], "relaxed_in": "r²SCAN", "starting_structure": "a calculated one from the Alexandria database"}, "values": {"mean_charges_e": {"Sc": 1.47, "Pd": -3.81, "Al": 0.78}, "charges_of_unlike_sites_e": {"Al1": 1.18, "Al2": 0.37, "Al3": 0.8}, "mean_basin_volumes_Å3": {"Sc": 13.0, "Pd": 32.9, "Al": 14.0}}, "ground_state": {"method": "r²SCAN", "program": "our DFT code", "energy_above_hull_meV_per_atom": 86, "magnetic_order": "none"}, "run_times": {"this_property": ["Our DFT code, r²SCAN single point with Bader charges (20 atoms, 264 k-points): 25 s on 16 vCPUs (AMD EPYC)."]}}